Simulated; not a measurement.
{"material": "amorphous Y₆₂Hf₁₆La₁₃Si₉ oxide", "family": "amorphous high-κ oxides", "design": {"base": "Y", "second": "Si", "second_percent": 9, "third": "La", "third_percent": 13, "fourth": "Hf", "fourth_percent": 16, "nitrogen": 0}, "nominal_atomic_percent": {"Hf": 6.1, "La": 4.95, "O": 61.9, "Si": 3.43, "Y": 23.62}, "method": "One cell of this glass, which learned potentials quenched from the melt and DFT then relaxed. One cell's values scatter about the glass's. Springs kept the hot anions from pairing. So fast a quench leaves more disorder than a real glass has, and the composition may really crystallise or unmix. VASP then calculated the cells in r²SCAN+rVV10 at one k-point, without spin. A cell counts as relaxed if no force is over 0.15 eV/Å. A learned potential proposes how the ions follow a strain or a field, and directions in which it slides are pinned. That can leave one cell's modulus a fifth too high. The moduli are Voigt's averages, an upper bound. Neighbours are counted within 1.32 times the cation's usual distance to its three nearest anions, and their means are over the cations. The mean bond length averages each kind of bond's median. The formation energy is from the elements' crystals and molecules, whose runs had their own cutoff and k-meshes, with no correction. The electrons' responses are plain r²SCAN's. The spectrum is of independent electrons on a finer mesh, with the empty bands raised by HSE06's shift. Tauc's line is fitted where α is 30,000 to 200,000 per cm, and no gap is given where it ends well below the cells' lowest transitions. The index is at 633 nm, from ε∞ in a finite field, with that spectrum's dispersion.", "check_against_measurements": {"summary": "Against measurements on dense films and bulk glasses of oxides and oxynitrides, this method's mean error, and its root-mean-square error in a change, were: density 1% low and 5% (45 cases); Young's modulus 18% low and 21% (29 cases); index 1% high and 3% (34 cases); dielectric constant κ 3% low and 37% (76 cases); Tauc gap 13% low and 23% (31 cases, and 1 with no value). Over amorphous materials of all sorts, they were 1% high and 2% for 50 bond lengths, and 1% high and 13% for 53 coordination numbers. No formation energy or thermal conductivity was compared.", "properties": {"density": {"bar": "met", "least_change_taken_as_resolved": "12%"}, "Young's modulus": {"bar": "missed, with an error in a change of 21% (23% among films), against a bar of 11% and 64% for predicting no change", "least_change_taken_as_resolved": "26%"}, "refractive index": {"bar": "missed, with an error in a change of 4.1% among films, against a bar of 3.5% and 19% for predicting no change", "least_change_taken_as_resolved": "7%"}, "dielectric constant κ": {"bar": "missed, with an error in a change of 37% (45% among films), against a bar of 15% and 90% for predicting no change", "least_change_taken_as_resolved": "57%"}, "Tauc gap": {"bar": "missed, with an error in a change of 23%, against a bar of 9% and 39% for predicting no change", "least_change_taken_as_resolved": "26%"}, "mean bond length": {"bar": "missed, with an error in a change of 2.7% among films, against a bar of 2% and 22% for predicting no change", "least_change_taken_as_resolved": "4%"}, "mean coordination number": {"bar": "missed, with an error in a change of 13% (15% among films), against a bar of 10% and 69% for predicting no change", "least_change_taken_as_resolved": "17%"}}}, "atoms_in_the_cell": {"Hf": 6, "La": 5, "O": 60, "Si": 3, "Y": 23}, "density_g_per_cm3": 5.83, "youngs_modulus_gpa": 95.139, "mean_coordination": 6.135, "mean_bond_length_angstrom": 2.261, "formation_energy_ev_per_atom": -3.741, "bulk_modulus_gpa": 79.571, "shear_modulus_gpa": 36.572, "failures": [], "structure_from_the_learned_potential": {"cubic_cell_side_angstrom": 11.138, "positions_angstrom": {"Hf": [[4.842, 5.966, 1.024], [9.564, 1.091, 3.388], [10.184, 5.775, 9.776], [7.803, 9.645, 3.714], [1.667, 11.009, 4.477], [7.615, 2.326, 5.767]], "La": [[5.401, 0.243, 9.284], [6.858, 3.021, 1.573], [10.961, 1.143, 8.125], [8.424, 6.353, 1.417], [5.089, 0.285, 4.536]], "O": [[8.829, 1.666, 7.263], [4.229, 10.355, 11.002], [6.416, 6.895, 7.177], [1.391, 3.141, 7.822], [4.195, 2.469, 9.224], [4.242, 7.148, 5.288], [2.964, 1.431, 4.666], [0.44, 4.705, 10.893], [7.386, 8.155, 2.447], [0.365, 1.193, 3.578], [6.548, 9.61, 7.999], [8.875, 4.218, 2.068], [8.92, 1.633, 1.598], [1.707, 7.448, 6.121], [7.471, 4.017, 6.758], [8.789, 8.917, 5.37], [1.672, 9.21, 9.534], [6.42, 0.836, 6.49], [6.349, 5.325, 2.157], [7.242, 9.671, 10.707], [1.33, 0.314, 6.435], [2.949, 5.814, 0.531], [3.965, 10.865, 7.427], [2.223, 6.551, 3.683], [6.133, 4.339, 8.842], [6.256, 2.52, 4.036], [11.051, 9.229, 7.169], [10.438, 6.802, 2.746], [10.84, 10.307, 0.06], [0.714, 9.277, 3.805], [3.222, 9.749, 5.022], [2.778, 5.119, 5.998], [6.127, 9.181, 4.811], [8.233, 0.357, 4.727], [8.974, 7.22, 8.686], [10.137, 7.383, 0.01], [3.617, 4.939, 9.117], [1.507, 2.071, 0.702], [8.683, 4.711, 10.638], [0.562, 4.012, 2.659], [8.14, 6.046, 4.507], [9.388, 10.306, 2.62], [7.103, 1.729, 10.379], [9.297, 10.571, 8.847], [1.694, 8.2, 1.2], [5.508, 4.97, 4.824], [5.082, 4.025, 0.121], [4.586, 2.999, 5.983], [2.589, 10.904, 2.491], [1.87, 0.983, 9.339], [9.898, 4.648, 8.132], [6.357, 10.785, 2.626], [5.668, 7.173, 10.865], [0.775, 6.6, 8.906], [4.676, 7.612, 2.268], [9.202, 2.765, 4.518], [3.736, 7.884, 8.144], [10.559, 5.878, 5.763], [4.032, 3.497, 3.132], [9.933, 2.087, 10.035]], "Si": [[2.737, 6.546, 5.228], [4.967, 3.514, 4.457], [4.823, 3.932, 9.65]], "Y": [[2.134, 2.427, 2.759], [8.786, 0.209, 10.89], [10.42, 3.154, 0.778], [2.667, 7.234, 9.87], [9.901, 4.797, 3.935], [2.115, 9.429, 7.39], [1.991, 10.861, 0.03], [0.897, 5.214, 7.201], [3.021, 1.733, 7.008], [10.616, 8.86, 9.325], [8.169, 3.219, 8.959], [8.203, 10.525, 6.904], [6.971, 7.904, 9.207], [2.867, 8.652, 2.984], [1.165, 5.939, 1.751], [6.159, 6.845, 3.998], [4.975, 5.202, 6.984], [2.049, 3.108, 9.965], [5.765, 9.32, 1.079], [10.807, 8.06, 5.3], [8.443, 5.966, 6.709], [10.818, 8.873, 1.734], [5.013, 8.788, 6.646]]}}, "structure_relaxed_by_dft": {"cubic_cell_side_angstrom": 11.141, "positions_angstrom": {"Hf": [[4.844, 5.97, 1.036], [9.568, 1.087, 3.378], [10.177, 5.775, 9.784], [7.791, 9.663, 3.71], [1.663, 11.022, 4.475], [7.647, 2.307, 5.767]], "La": [[5.423, 0.23, 9.277], [6.868, 3.029, 1.577], [10.967, 1.125, 8.161], [8.427, 6.361, 1.443], [5.08, 0.299, 4.545]], "O": [[8.844, 1.656, 7.271], [4.228, 10.34, 10.986], [6.42, 6.898, 7.169], [1.382, 3.142, 7.838], [4.208, 2.463, 9.232], [4.239, 7.166, 5.287], [2.947, 1.442, 4.675], [0.437, 4.713, 10.901], [7.375, 8.167, 2.446], [0.368, 1.188, 3.542], [6.561, 9.602, 7.999], [8.903, 4.226, 2.078], [8.915, 1.646, 1.596], [1.697, 7.455, 6.11], [7.467, 4.003, 6.755], [8.788, 8.904, 5.342], [1.654, 9.223, 9.519], [6.438, 0.814, 6.468], [6.354, 5.326, 2.169], [7.234, 9.669, 10.711], [1.318, 0.31, 6.432], [2.947, 5.833, 0.533], [3.965, 10.865, 7.423], [2.22, 6.557, 3.68], [6.14, 4.357, 8.856], [6.285, 2.532, 4.042], [11.021, 9.225, 7.152], [10.452, 6.823, 2.767], [10.844, 10.317, 0.047], [0.707, 9.298, 3.792], [3.21, 9.759, 5.032], [2.779, 5.123, 6.01], [6.128, 9.197, 4.816], [8.26, 0.352, 4.731], [8.971, 7.214, 8.686], [10.124, 7.388, 0.015], [3.608, 4.932, 9.129], [1.509, 2.07, 0.697], [8.678, 4.711, 10.652], [0.579, 4.016, 2.662], [8.156, 6.047, 4.498], [9.377, 10.317, 2.596], [7.098, 1.719, 10.374], [9.281, 10.571, 8.861], [1.702, 8.231, 1.187], [5.494, 4.985, 4.829], [5.071, 4.026, 0.132], [4.588, 2.991, 5.98], [2.622, 10.913, 2.502], [1.889, 0.986, 9.335], [9.895, 4.646, 8.146], [6.349, 10.808, 2.623], [5.697, 7.166, 10.89], [0.76, 6.618, 8.92], [4.673, 7.617, 2.273], [9.216, 2.764, 4.507], [3.724, 7.874, 8.144], [10.559, 5.864, 5.78], [4.059, 3.477, 3.123], [9.938, 2.087, 10.05]], "Si": [[2.739, 6.547, 5.228], [4.982, 3.517, 4.461], [4.827, 3.933, 9.659]], "Y": [[2.152, 2.422, 2.75], [8.779, 0.206, 10.901], [10.437, 3.151, 0.787], [2.658, 7.262, 9.889], [9.926, 4.791, 3.944], [2.09, 9.424, 7.367], [2.001, 10.857, 0.016], [0.898, 5.216, 7.222], [3.015, 1.731, 7.024], [10.605, 8.852, 9.321], [8.174, 3.221, 8.967], [8.227, 10.498, 6.9], [6.968, 7.893, 9.216], [2.873, 8.67, 2.998], [1.17, 5.947, 1.752], [6.166, 6.856, 4.014], [4.977, 5.199, 6.991], [2.053, 3.114, 9.968], [5.759, 9.32, 1.079], [10.796, 8.033, 5.253], [8.442, 5.955, 6.708], [10.817, 8.885, 1.723], [5.006, 8.801, 6.657]]}}, "run_times": ["melt and quench on the learned potential PET-MAD-S 1.6 (with VASP's single points, to correct its pressure), 6 runs (97 to 100 atoms): 6,714 to 12,778 s each on 4 vCPUs (AMD EPYC).", "r²SCAN+rVV10 relaxation in VASP, 6 runs (97 to 100 atoms): 450 to 1,181 s each on 16 vCPUs (AMD EPYC, Intel Xeon).", "r²SCAN response to a field in VASP, 4 runs (97 to 100 atoms): 2,991 to 5,100 s each on 16 vCPUs (AMD EPYC).", "r²SCAN+rVV10 force constants in VASP, 4 runs (97 to 100 atoms): 725 to 1,045 s each on 16 vCPUs (AMD EPYC, Intel Xeon).", "r²SCAN+rVV10 elastic constants in VASP, 6 runs (97 to 100 atoms): 1,091 to 1,874 s each on 16 vCPUs (AMD EPYC).", "HSE06 levels in VASP, 4 runs (97 to 100 atoms): 292 to 646 s each on 16 vCPUs (AMD EPYC).", "r²SCAN optical spectrum in VASP, 4 runs (97 to 100 atoms): 575 to 1,746 s each on 16 vCPUs (AMD EPYC, Intel Xeon)."]}